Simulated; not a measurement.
{"formula": "CoSeO3·H2O", "space_group": "P2_1/c", "property": "electric field gradients and quadrupole couplings", "method": {"name": "r²SCAN+U+rVV10 (U = 2.3 eV on Co)", "program": "dft", "known_error": "In our tests on 74 crystals, none a known magnet or with a U, 83 quadrupole couplings lay typically 10% from the measured ones, but small ones can be far off, and in four salts with nearly degenerate d orbitals Fe's Mössbauer splittings were mostly 1.6 to 3 times too large."}, "notes": ["The gradients are for atoms at rest. Vzz is the tensor's principal value of largest size. A coupling is the size of eQVzz/h, for the isotope's tabulated quadrupole moment Q (Stone, IAEA, INDC(NDS)-0833, 2021). A site's number counts its element's sites in the structure's order.", "The gradients are those of the magnetic state, whose order, uneven filling of the orbitals or slight distortion can give a site a gradient or an asymmetry that the structure's symmetry forbids. Where it makes a site's atoms differ, the largest is given. An NQR line leaves out the hyperfine field of that order, which would split it.", "Our tests had no ²H. Where water or a CH₃, NH₃ or NH₄ group turns, a measured coupling is an average, and can be far smaller.", "The remaining notes are on the crystal's structure and ground state.", "In our tests on oxides, the gap in r²SCAN with a U missed measured ones by 0.5 eV on average, and was about as often too wide as too narrow.", "r²SCAN+U+rVV10 can choose the wrong magnetic order, or give one to a crystal that really has none."], "caution": "Some of these results are doubtful; see the notes after them.", "values": {"sites": {"Co": {"Vzz_1e21_V_per_m2": 9.83, "asymmetry": 0.62, "Vzz_axis": "at 57° to its shortest bond (to O)", "isotope": "59Co", "quadrupole_coupling_size_MHz": 99.8, "highest_NQR_line_MHz": 20.5}, "H1": {"Vzz_1e21_V_per_m2": 3.74, "asymmetry": 0.08, "isotope": "2H", "quadrupole_coupling_size_MHz": 0.258, "highest_NQR_line_MHz": 0.199}, "H2": {"Vzz_1e21_V_per_m2": 3.45, "asymmetry": 0.09, "isotope": "2H", "quadrupole_coupling_size_MHz": 0.238, "highest_NQR_line_MHz": 0.184}, "Se": {"Vzz_1e21_V_per_m2": -36.4, "asymmetry": 0.06}, "O1": {"Vzz_1e21_V_per_m2": 13.2, "asymmetry": 0.42, "isotope": "17O", "quadrupole_coupling_size_MHz": 8.14, "highest_NQR_line_MHz": 2.37}, "O2": {"Vzz_1e21_V_per_m2": -12.3, "asymmetry": 0.8, "isotope": "17O", "quadrupole_coupling_size_MHz": 7.64, "highest_NQR_line_MHz": 2.09}, "O3": {"Vzz_1e21_V_per_m2": 14.1, "asymmetry": 0.06, "isotope": "17O", "quadrupole_coupling_size_MHz": 8.7, "highest_NQR_line_MHz": 2.61}, "O4": {"Vzz_1e21_V_per_m2": 12.9, "asymmetry": 0.39, "isotope": "17O", "quadrupole_coupling_size_MHz": 7.99, "highest_NQR_line_MHz": 2.33}}}, "structure": {"cell": {"a": 5.657, "b": 4.761, "c": 13.16, "beta": 103.16}, "sites": [["Co", "4e", 0.2383, 0.1829, 0.2315], ["H", "4e", 0.0255, 0.7093, 0.612], ["H", "4e", 0.3015, 0.7348, 0.1279], ["Se", "4e", 0.3317, 0.7316, 0.9016], ["O", "4e", 0.0676, 0.5859, 0.827], ["O", "4e", 0.1789, 0.6163, 0.6118], ["O", "4e", 0.309, 0.0708, 0.8696], ["O", "4e", 0.4836, 0.0865, 0.6747]], "relaxed_in": "r²SCAN+U+rVV10 (U = 2.3 eV on Co)", "starting_structure": "a calculated one from the Materials Project"}, "ground_state": {"method": "r²SCAN+U+rVV10", "program": "dft", "energy_above_hull_meV_per_atom": 8, "magnetic_order": "antiferromagnetic"}, "notes_on_the_results": {"notes": ["By Löwdin's projections, Co's d orbitals hold 7.21 electrons, and dxy + dx²−y² − (dxz + dyz)/2 − dz² is +0.37, with z along the axis of Vzz. These counts move charge from anions to cations, so they compare only between sites with like neighbours, and to about 0.03 electron. A positive imbalance makes Vzz more positive, but uneven p orbitals, which aren't counted, often outweigh it.", "Where the asymmetry is near 1, Vzz's sign and axis say little.", "The remaining notes are on the crystal's structure and ground state.", "The electrons with a U may settle in several states, and this is the lowest that a search found in this cell."]}, "run_times": {"this_property": ["r²SCAN+U+rVV10 single point with electric field gradients (32 atoms, 120 k-points, spin-polarised): 61 s on 16 vCPUs (AMD EPYC).", "r²SCAN+U+rVV10 single point (32 atoms, 120 k-points, spin-polarised): 1.9 min on 16 vCPUs (AMD EPYC).", "Together these used 46 vCPU-minutes."]}}